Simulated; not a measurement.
{"formula": "SrSnP", "space_group": "P4/nmm", "property": "electric field gradients and quadrupole couplings", "method": {"name": "r²SCAN+rVV10", "program": "dft", "known_error": "In our tests on 74 crystals, 83 quadrupole couplings of various elements lay typically 10% from the measured ones, and within 25% four times in five, though small ones can be far off."}, "notes": ["The gradients are for atoms at rest. Vzz is the tensor's principal value of largest size. A coupling is the size of eQVzz/h, for the isotope's tabulated quadrupole moment Q (Stone, IAEA, INDC(NDS)-0833, 2021).", "Spin–orbit coupling is left out, which can move the gradients at and beside Sn. In our tests it moved some heavy elements' by next to nothing, and Bi's in Bi₂Se₃ by over half."], "caution": "Some of these results are doubtful; see the notes after them.", "structure": {"origin_choice": 2, "cell": {"a": 4.356, "c": 8.941}, "sites": [["Sr", "2c", 0.25, 0.25, 0.1672], ["Sn", "2c", 0.25, 0.25, 0.5517], ["P", "2c", 0.25, 0.25, 0.8263]], "relaxed_in": "r²SCAN+rVV10", "starting_structure": "a calculated one from the Materials Project"}, "values": {"sites": {"Sr": {"Vzz_1e21_V_per_m2": 7.53, "asymmetry": 0.0, "Vzz_axis": "along c (towards a neighbouring P)", "isotope": "87Sr", "quadrupole_coupling_size_MHz": 55.5, "highest_NQR_line_MHz": 9.25}, "Sn": {"Vzz_1e21_V_per_m2": -19.6, "asymmetry": 0.0}, "P": {"Vzz_1e21_V_per_m2": 7.38, "asymmetry": 0.0}}}, "ground_state": {"method": "r²SCAN+rVV10", "program": "dft", "energy_above_hull_meV_per_atom": 0, "magnetic_order": "none"}, "notes_on_the_results": {"notes": ["At Sn and P, a coarser mesh of k-points may change the gradient by up to a quarter, or by 0.04 × 10²¹ V/m² where it is small."]}, "run_times": {"this_property": ["r²SCAN+rVV10 single point with electric field gradients (6 atoms, 2,366 k-points): 9 s on 16 vCPUs (Intel Xeon).", "r²SCAN+rVV10 single point with electric field gradients (6 atoms, 1,152 k-points): 17 s on 4 vCPUs (Intel Xeon).", "Together these used 3.5 vCPU-minutes."]}}